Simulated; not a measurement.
{"formula": "Ag2Al2TeSe3", "space_group": "C2", "property": "point defect", "of": {"defect": "Se on Te's site"}, "method": {"name": "r²SCAN+rVV10 supercell at one k-point, searched from several starting structures in PBEsol, corrected for its size, and set against HSE06's band edges", "program": "VASP 6.6.1, with our DFT code for the band edges and the permittivity, and pydefect 0.10.1 for the correction"}, "notes": ["Charges from +2 to −2 were calculated, in a supercell of 48 atoms whose images lie 11.1 Å apart. There, at one mean-value k-point, away from Γ, VASP relaxed 15 defect structures with PBEsol, and then, with r²SCAN+rVV10, the best at each charge that the defect held. A relaxation stops, often at its first step in the second functional, once it is predicted to gain under 4 meV more in the first or 8 meV in the second, and that gain is counted. One that runs out of steps may have up to 50 meV left. The size correction (after Kumagai and Oba) uses a static permittivity of 8.4 to 8.9 by axis.", "An electron that might trap itself beside it wasn't sought. Only the nearest neighbours are listed, so longer bonds may be left out.", "The remaining notes are on the crystal's structure and ground state.", "r²SCAN+rVV10 puts Cu's and Ag's filled d levels too high, so such a compound's gap is typically 0.6 to 1.1 eV too narrow, and can close."], "caution": "Some of these results are doubtful; see the notes after them.", "values": {"host_band_gap_eV": 2.19, "stable_charges": [0], "transition_levels": [], "formation_energy_with_fermi_level_at_valence_band_top_eV": {"0": -0.17}, "formation_energy_with_fermi_level_in_mid_gap_eV": -0.17, "growth_for_these_energies": {"favours_the_defect": "most", "chemical_potentials_from_elements_at_0_K_eV": {"Se": -0.47, "Te": 0.0}, "in_equilibrium_with": ["the phases into which the crystal would decompose, in its place", "solid Ag₂Te from our own calculations", "solid Al₂Se₃ (structure by analogy)", "solid AgAlSe₂ from the Materials Project"]}, "opposite_growth": {"chemical_potentials_from_elements_at_0_K_eV": {"Se": -0.68, "Te": 0.0}, "in_equilibrium_with": ["the phases into which the crystal would decompose, in its place", "solid Ag₂Te from our own calculations", "solid Al₂Se₃ (structure by analogy)", "solid AgAlTe₂ from the Materials Project"], "adds_to_formation_energy_eV": 0.21}}, "structure": {"cell": {"a": 12.573, "b": 6.013, "c": 6.137, "beta": 117.71}, "sites": [["Ag", "4c", 0.133, 0, 0.873], ["Al", "4c", 0.129, 0.5251, 0.3892], ["Te", "2a", 0, 0.2886, 0], ["Se", "2b", 0, 0.7369, 0.5], ["Se", "4c", 0.2495, 0.2697, 0.7107]], "relaxed_in": "r²SCAN+rVV10", "starting_structure": "a calculated one from the Open Quantum Materials Database"}, "ground_state": {"method": "r²SCAN+rVV10", "program": "our DFT code", "energy_above_hull_meV_per_atom": 29, "magnetic_order": "none"}, "notes_on_the_results": {"notes": ["Its formation energy is below zero at every Fermi level, so either the crystal takes up this defect in bulk, or a competing phase that would limit it isn't listed.", "Aligned by the mean electrostatic potential, HSE06's valence-band top lies 0.38 eV below r²SCAN+rVV10's, and its conduction-band bottom 0.15 eV above r²SCAN+rVV10's, whose gap is 1.66 eV with the supercell's settings. These values leave out spin–orbit coupling, which narrows the ground state's gap by 0.06 eV. Unless it is said below, a deep level stays put while those edges move, so its depth changes by that edge's shift.", "The defect is neutral at every Fermi level, with no level in the gap.", "At a charge of 0, it has 2 Al at 2.42 Å and 2 Ag at 2.67 Å, where Te had 2 Al at 2.60 Å and 2 Ag at 2.76 Å.", "These energies put the crystal 29 meV per atom above its competing phases of other formulas, which is within the functional's error, so it is taken as level with them, which narrows the chemical potentials' range or fixes them."], "on_the_method": {"known_error": "This sort of defect wasn't checked systematically, but donors' levels deeper than 0.1 eV were 0.4 eV from measured ones on average, and anion vacancies' 0.6 eV; formation energies were 0.5 eV off for Schottky and Frenkel pairs, nearly all in halides, and a like calculation of neutral oxygen vacancies was 0.8 eV off."}}, "run_times": {"this_property": ["Our DFT code, r²SCAN single point, 2 runs (8 atoms): 8 s (50 k-points) and 30 s (200 k-points) on 4 vCPUs.", "Our DFT code, r²SCAN single point with band energies, 2 runs (8 atoms, 50 k-points): 9 s (bands at 5 k-points) and 18 s (bands at 106 k-points) on 4 vCPUs (AMD EPYC).", "Our DFT code, HSE06 single point with band energies (8 atoms, 50 k-points, bands at 3 k-points): 92 s on 16 vCPUs (AMD EPYC).", "Our DFT code, r²SCAN single point with band energies (8 atoms, 5×5×5 k-mesh, bands at 4 k-points): 18 s on 4 vCPUs (AMD EPYC).", "Our DFT code, r²SCAN DFPT Γ-point phonons, permittivity and Born charges with their ground state (8 atoms, 75 k-points, 7×7×7 k-mesh for the density and further k-points of its own for the field's response): 78 s on 16 vCPUs (AMD EPYC).", "pydefect, finite-size charge corrections, 12 runs: 3 to 4 s each on 4 vCPUs (AMD EPYC), summing to 40 s.", "Its runs, timed or not, include those on the perfect crystal, and any on an element, but not those behind its hull of competing phases."]}}